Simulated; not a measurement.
{"formula": "SnTe", "space_group": "Pnma", "property": "barrier to an ion's migration", "of": {"ion": "Sn", "charge": 2, "mechanism": "interstitial", "path": "the easiest"}, "method": {"name": "HSE06 in a supercell, on paths from nudged elastic bands in the learned potential PET-OMat", "program": "The DFT code, with UPET 0.3.1 and ASE 3.30 for the paths", "known_error": "In our tests on 21 barriers of charged defects in insulators, nearly all of them vacancies, HSE06 missed the measured one by 0.16 eV on average and was too low in 17, where r²SCAN missed by 0.13 eV."}, "notes": ["The barrier is the least energy, above the lowest form of one isolated interstitial, at which the hops that were found join into an endless path. The energy to make the interstitial, its binding to other defects, and zero-point motion are left out.", "The potential's own figures and the hops' lengths come from structures that the learned potential PET-OMat relaxed and DFT didn't. The potential was trained on PBE, and has no notion of charge.", "HSE06 samples the supercell's whole zone with a mesh of 4 k-points.", "The limiting hop is that of DFT's path, and needn't be the one that sets the potential's own barrier.", "Within one search, any second potential only recalculates the energies, with no atom moved, and its figures aren't given here.", "The search follows a limited number of forms and hops, and can miss a lower path.", "Fixed settings of the search for hops, unless a run says otherwise: BFGS relaxes the defect's forms to 0.015 eV/Å or for 150 steps, whichever comes first. Each hop is first relaxed halfway along, in up to 5 of the roomiest ways past the atoms in between. Only hops that may bear on a barrier, and a few more, get a band, by one of those ways. Another way gets one only if its middle lies below that band's top, so a lower way can be missed. A band starts with 5 to 9 images between its ends, and has springs of 1 eV/Å² and the improved tangent. FIRE moves it to 0.3 eV/Å or for 25 steps, and then, with its top image climbing and looser limits for the others, to 0.04 eV/Å or for 80 steps. A band that passes a resting place is split there. A top image that hasn't settled is then moved on its own, by BFGS. A hop is given up if its ends relax to other places, if over 0.12 eV/Å is left on its top image, or if an atom jumps over 2.2 Å between images. In a larger cell BFGS relaxes each form and saddle to 0.01 eV/Å or for 110 steps, with a saddle kept from moving along its unstable mode, or along its band if none is found. It counts as lost there if its fastest atom's distance to one of its 4 nearest neighbours changes by over 0.3 Å. Any band still running 120 minutes into the search is stopped, and so is any relaxation at 180 minutes.", "Fixed settings of the denser bands in PET-OMat: up to 12 hops that still have no saddle, and may decide the easiest path or the barrier that was asked for, get such bands from two starts, and keep the lower. Those have 7 to 35 images between their ends, whatever number the run has set, and springs of 5 eV/Å². FIRE moves them whole for up to 250 steps, and only then do their top images climb, by BFGS. They are given up 220 minutes into the search, and in this potential the search's other two limits on time are 180 minutes longer than usual.", "Fixed settings of DFT's correction of a hop: it takes up to 10 quasi-Newton steps, which start from the potential's force constants and move no atom over 0.2 Å. They end once the next is predicted to change the energy by under 0.02 eV, or 0.06 after the last that is allowed, and that change is added. A saddle whose first forces reach 0.15 eV/Å (rms) is also tested by a step off it, if any step is left. HSE06 takes its own such steps after the semilocal functional's, from that one's geometry and force constants wherever it has settled the cell.", "The values leave out spin–orbit coupling."], "caution": "Some of these results are doubtful; see the notes after them.", "values": {"barrier_eV": 0.12, "path_crosses_the_crystal": "along b", "hops_calculated_in_DFT": [{"between": "form A and form B", "length_Å": 2.71, "saddle_above_the_lowest_form_eV": 0.12}, {"between": "form A and form A", "atoms_move_by_Å": [2.55, 2.55], "saddle_above_the_lowest_form_eV": 0.29}], "energy_above_the_lowest_form_eV": {"form A": 0.0, "form B": 0.1, "form C": 0.19, "form D": 0.43}, "neighbours_of_the_moving_ion": {"at_the_limiting_saddle": "2 Te at 2.83 to 2.93 Å and 2 Sn at 2.90 to 2.99 Å", "nearest_other_atom_there": "Te at 3.34 Å", "nearest_Te_there_had_they_not_moved": "2.07 to 2.78 Å"}, "by_the_learned_potential_alone": {"barrier_without_size_correction_eV": 0.22, "energies_along_the_limiting_hop_without_size_correction_eV": [0.0, 0.1, 0.18, 0.29, 0.18, 0.19, 0.14], "limiting_hop_bows_by_Å": 0.9}}, "structure": {"cell": {"a": 12.256, "b": 4.429, "c": 4.748}, "sites": [["Sn", "4c", 0.12, 0.25, 0.0922], ["Te", "4c", 0.358, 0.25, 0.0112]], "relaxed_in": "r²SCAN+rVV10", "starting_structure": "a calculated one from the Open Quantum Materials Database"}, "ground_state": {"method": "r²SCAN+rVV10", "program": "dft", "energy_above_hull_meV_per_atom": 13, "magnetic_order": "none"}, "notes_on_the_results": {"notes": ["The supercell has 64 atoms and repeats every 13.0 Å, with the crystal's lattice held. The interstitial is made by adding Sn²⁺, against a uniform background charge, so no polaron goes with it. The lattice is r²SCAN+rVV10's, and HSE06's own could give another barrier. Nothing is added to HSE06 for the dispersion forces that the ground state's method has. PET-MAD was tried first, but didn't reach the saddle of a hop that might decide the barrier. The potential has no notion of charge, so its own energies may be those of another charge.", "As the potential relaxes it in this supercell, without DFT, the interstitial can rest in several forms. Form A is at (0.02, 0.75, 0.16), with 3 Te at 2.90 to 3.28 Å and 3 Sn at 2.91 to 3.06 Å. Form B, which is 0.14 eV higher, is at (0.05, 0.25, 0.49), with 3 Te at 2.91 to 2.97 Å and 2 Sn at 2.99 to 3.08 Å. Form C, which is 0.15 eV higher, is a pair of Sn atoms 2.89 Å apart, in place of one on a site of Sn. Form D, which is 0.27 eV higher, is a pair of Sn atoms 2.98 Å apart, in place of one on a site of Sn.", "The barrier isn't corrected for the strain between the defect and its periodic copies, which is often worth 0.1 eV. The potential's correction, from a cell of 320 atoms (23.5 Å), wasn't applied, since its energies shift there against each other by up to 0.25 eV, which is more than strain would explain, so the cell's size may matter more than usual. With the larger cell's energies, the potential's own barrier would go from 0.22 to 0.10 eV. No elastic band was run there, and its forms and saddles were only relaxed again, so one of them may have turned into another.", "For comparison, r²SCAN+rVV10 by the DFT code puts the limiting saddle 0.09 eV above the same form of the interstitial, in the same supercell, where HSE06 has 0.12.", "On the interstitial as r²SCAN+rVV10 had relaxed it, HSE06 found forces of 0.04 eV/Å (rms), for which the change from relaxing, under 0.02 eV, was only estimated. On the saddle as r²SCAN+rVV10 had relaxed it, HSE06 found forces of 0.04 eV/Å (rms), and took 1 step, which moved atoms by up to 0.09 Å.", "Of 40 candidate hops, the potential has a finished band for 7. The search dropped 15 of the 40 beforehand, for lying over about 5 eV halfway or for sliding to another resting place. With no correction for the cell's size, it has the limiting hop's top at 0.29 eV. The lowest hops that this calculation left to the potential are one from form B to form D, in which 2 atoms move, but not in step, by 2.19 and 1.19 Å, with its top at 0.18 eV; one from form B to form D, in which 2 atoms move together, by 2.84 and 2.19 Å, at 0.27 eV; one from form A to form D, in which 2 atoms move together, by 2.27 and 2.19 Å, at 0.27 eV. Those with no finished band include one from form B to form D, in which 2 atoms move, by 1.10 and 1.01 Å, whose roughly relaxed middle lies at 0.26 eV.", "The limiting hop has another hump, at 0.19 eV in the potential, which DFT didn't calculate, so the barrier may be higher.", "The remaining notes are on the crystal's structure and ground state.", "The crystal lies 13 meV per atom above another structure of this formula, a measured one (COD 4031692) in space group Fm-3m.", "In r²SCAN+rVV10, a gap as narrow as this crystal's is often half the real one, or less."]}, "run_times": {"this_property": ["HSE06 single point (8 atoms, 36 k-points): 16 s on 16 vCPUs (AMD EPYC).", "HSE06 single point, 7 runs (65 atoms, 4 k-points, charged cell): 2.5 to 3.6 min each on 32 vCPUs (AMD EPYC), summing to 20 min.", "r²SCAN+rVV10 single point (8 atoms, 36 k-points): 7 s on 4 vCPUs (AMD EPYC).", "r²SCAN+rVV10 single point, 12 runs (65 atoms, 4 k-points, charged cell): 22 to 28 s each on 16 vCPUs (AMD EPYC), summing to 5.0 min.", "The learned potential PET-MAD, relaxations and nudged elastic bands for an interstitial's hops, then single points of the smaller cell in PET-OMat (65 atoms, at least 14 paths, minima and saddles relaxed again with 321 atoms): 67 min on 16 vCPUs (AMD EPYC).", "The learned potential PET-OMat, relaxations and nudged elastic bands for an interstitial's hops, then single points of the smaller cell in PET-MAD (65 atoms, at least 7 paths, minima and saddles relaxed again with 321 atoms): 6.5 min on 16 vCPUs (AMD EPYC).", "The learned potential PET-OMat, finite-difference Hessian to precondition DFT's steps, 6 runs (65 atoms): 26 to 70 s each on 4 vCPUs (AMD EPYC), summing to 4.4 min.", "Together these used 32 vCPU-hours."]}}